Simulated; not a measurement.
{"formula": "Ag2PSe3", "space_group": "P2_12_12_1", "property": "point defect", "of": {"defect": "Se vacancy", "site": ["Se", "4a", 0.2364, 0.1962, 0.7867]}, "method": {"name": "DD-RSH-CAM supercell at one k-point, with the atoms held where r²SCAN left them after a search in PBEsol, and corrected for its size", "program": "VASP 6.6.1, with our DFT code for the band gap and the permittivities, and pydefect 0.10.1 for the correction", "known_error": "Seven anion vacancies' levels were 0.2 eV from measured ones on average."}, "notes": ["Charges from +2 to −2 were calculated, in a supercell of 96 atoms whose images lie 13.2 Å apart. There, at one mean-value k-point, away from Γ, VASP relaxed 16 defect structures with PBEsol, and then, with r²SCAN, the best at each charge that the defect held. A relaxation stops, often at its first step in the second functional, once it is predicted to gain under 4 meV more in the first or 8 meV in the second, and that gain is counted. One that runs out of steps may have up to 50 meV left. The size correction (after Kumagai and Oba) uses a static permittivity taken as 11.4 to 14.2 by axis. In our DFT code's perturbation theory with r²SCAN a polar vibration is too near zero in frequency to fix the permittivity, and that vibration is taken as real and very soft. Of three sites it is on the one that is lowest at a charge of 0, by 0.12 and 0.14 eV in PBEsol. Its other charges were started only there, and on another site its levels may differ. Of the six sites that Se has, only three were calculated.", "Only the nearest neighbours are listed, so longer bonds may be left out.", "The remaining notes are on the crystal's structure and ground state.", "r²SCAN puts Cu's and Ag's filled d levels too high, so such a compound's gap is typically 0.6 to 1.1 eV too narrow, and can close."], "values": {"host_band_gap_eV": 2.17, "stable_charges": [0, -2], "transition_levels": [{"charges": "0/-2", "above_valence_band_eV": 1.64, "below_conduction_band_eV": 0.53}]}, "structure": {"cell": {"a": 6.583, "b": 11.653, "c": 14.475}, "sites": [["Ag", "4a", 0.0325, 0.1966, 0.1094], ["Ag", "4a", 0.081, 0.3834, 0.6256], ["Ag", "4a", 0.0884, 0.6391, 0.6122], ["Ag", "4a", 0.2279, 0.2883, 0.3715], ["P", "4a", 0.07, 0.0049, 0.4558], ["P", "4a", 0.1112, 0.9707, 0.2991], ["Se", "4a", 0.0831, 0.6753, 0.0367], ["Se", "4a", 0.1103, 0.363, 0.9859], ["Se", "4a", 0.1288, 0.9868, 0.0187], ["Se", "4a", 0.1937, 0.4725, 0.2616], ["Se", "4a", 0.2051, 0.8831, 0.745], ["Se", "4a", 0.2364, 0.1962, 0.7867]], "relaxed_in": "r²SCAN", "starting_structure": "a measured one from the Crystallography Open Database"}, "ground_state": {"method": "r²SCAN", "program": "our DFT code", "energy_above_hull_meV_per_atom": 0, "magnetic_order": "none"}, "notes_on_the_results": {"notes": ["VASP then ran DD-RSH-CAM on three of the defect's structures and on the perfect cell, with the atoms held. Those are the states that were stable in r²SCAN or might become so, and the hybrid hasn't tested any other charge. The valence-band top is the perfect cell's highest level, moved by r²SCAN's step from its k-point to the true top, and the gap of 2.2 eV is DD-RSH-CAM's by our DFT code. DD-RSH-CAM's share of exact exchange falls from 100% at short range to 12% at long range, which is the inverse of the crystal's electronic permittivity, and is half way between at 0.4 Å.", "As the Fermi level rises through the gap, the defect's charge goes from 0 to −2. (0/−2) lies 1.64 eV above the valence-band top and 0.53 eV below the conduction-band bottom. It takes more than one electron at once (negative U), and there the charge −1 lies 0.30 eV higher. No positive state was found to be stable in the gap.", "Counting from the valence-band top, the study from r²SCAN's energies, in HSE06's gap of 1.9 eV, has (0/−2) at 1.29 eV. That puts (0/−2) 0.58 eV below HSE06's conduction-band bottom.", "At a charge of 0, its nearest P (at first 2.20 Å away) moves about 0.25 Å inwards, and its nearest Ag (at first 2.68 Å away) moves about 0.3 Å outwards. At a charge of −2, one Se atom nearby moves 1.2 Å, to lie between two empty sites, and then has 4 Ag at 2.56 to 2.72 Å."]}, "run_times": {"this_property": ["Our DFT code, r²SCAN DFPT permittivity and Born charges with their ground state (48 atoms, 24 k-points, further k-points of its own for the field's response): 4.3 min on 16 vCPUs (AMD EPYC).", "Our DFT code, RPA@r²SCAN dielectric matrix at one q-point with its ground state (48 atoms, 2 k-points, 4,633 empty bands, 100 eV screening cutoff): 42 min on 16 vCPUs (AMD EPYC).", "Our DFT code, DD-RSH-CAM single point (48 atoms, 4 k-points): 6.2 min on 32 vCPUs (AMD EPYC).", "Our DFT code, DD-RSH-CAM's screened stand-in single point with band energies (48 atoms, 4 k-points, bands at 3 k-points): 11 min on 32 vCPUs (AMD EPYC).", "Our DFT code, r²SCAN single point (48 atoms, 8 k-points): 75 s on 4 vCPUs (AMD EPYC).", "Our DFT code, HSE06 single point with band energies (48 atoms, 4 k-points, bands at 3 k-points): 8.9 min on 32 vCPUs (Intel Xeon).", "Our DFT code, r²SCAN single point with band energies (48 atoms, 30 k-points, bands at 4 k-points): 68 s on 16 vCPUs (AMD EPYC).", "Our DFT code, r²SCAN DFPT Γ-point phonons, permittivity and Born charges with their ground state (48 atoms, 24 k-points, further k-points of its own for the field's response): 25 min on 16 vCPUs (AMD EPYC).", "pydefect, finite-size charge corrections, 15 runs: 2 to 3 s each on 4 vCPUs, summing to 34 s.", "Its runs, timed or not, include those on the perfect crystal, and the semilocal search for the defect's structures."]}}